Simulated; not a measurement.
{"formula": "BaClF", "space_group": "P4/nmm", "property": "the elastic constants, and the bulk, shear and Young's moduli, in a hybrid", "method": {"name": "small strains in a hybrid, starting from the crystal as relaxed in r²SCANh", "program": "dft", "run_in": "r²SCANh", "as_run": ["The DFT code strained the relaxed crystal in r²SCANh. Its stresses are corrected for a coarse k-mesh by runs of r²SCAN."], "in_general": "The crystal is strained slightly along each independent direction, in the hybrid that relaxed it and its own magnetic order. Each cell's atoms are relaxed on a coarse k-mesh, and r²SCAN's change of stress on a fine one corrects for that, except in a magnetic or correlated insulator, or where a strain nearly closes r²SCAN's gap. The moduli are Hill's means at 0 K. The DFT code relaxes the crystal and each strained cell's atoms, and gives the stresses. Our own scripts combine them and fit the constants."}, "notes": ["The DFT code strained the relaxed crystal in r²SCANh. Its stresses are corrected for a coarse k-mesh by runs of r²SCAN."], "values": {"bulk_modulus_in_GPa": 47, "shear_modulus_in_GPa": 21, "Young's_modulus_in_GPa": 55}, "structure": {"origin_choice": 2, "cell": {"a": 4.401, "c": 7.235}, "sites": [["Ba", "2c", 0.25, 0.25, 0.2038], ["Cl", "2c", 0.25, 0.25, 0.6495], ["F", "2a", 0.75, 0.25, 0]], "relaxed_in": "r²SCANh", "starting_structure": "a measured one from the Crystallography Open Database"}, "notes_on_the_results": {"notes": ["Elastic constants in GPa (atoms relaxed under strains of about 1%, x along a and y in the plane of a and b): C₁₁ = 77.8, C₁₂ = 25.9, C₁₃ = 37.4, C₃₃ = 65.6, C₄₄ = 21.3, C₆₆ = 24.7.", "A polycrystal, by Hill's mean: bulk modulus 46.9 GPa, shear modulus 21.0 GPa, Young's modulus 54.9 GPa, Poisson's ratio 0.30.", "Held at r²SCANh's lattice and not its own, and with its atoms relaxed, r²SCAN gives a bulk modulus of 47.2 GPa and a shear modulus of 20.9 GPa."]}, "run_times": {"this_calculation": ["r²SCAN relaxation in a fixed cell for the elastic constants, 5 runs (6 atoms, 128 k-points): from 12 s (3 steps) to 27 s (5 steps) on 4 vCPUs, summing to 96 s.", "r²SCANh relaxation in a fixed cell for the elastic constants, 4 runs (6 atoms, 32 k-points): from 24 s to 56 s (both of those: 3 steps) on 16 vCPUs, summing to 2.7 min.", "r²SCAN single point for the elastic constants, 8 runs (6 atoms): from 2 s (32 k-points) to 5 s (128 k-points) on 4 vCPUs (AMD EPYC), summing to 29 s.", "Together these used 52 vCPU-minutes."]}}